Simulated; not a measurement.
{"formula": "Ba4NiAu", "space_group": "C2/c", "property": "plasma frequency and Fermi velocity", "method": {"name": "r²SCAN", "program": "The DFT code and BoltzTraP2 26.3.1", "known_error": "In our tests on 28 metals, its plasma frequencies missed the measured ones by 13% in the median and were mostly too high, most of all in the magnets Fe and FeSn, at 1.7 and 2.6 times the measured."}, "notes": ["BoltzTraP2 interpolated the bands from 2444 irreducible k-points. The sums over the Fermi surface are at 300 K, without spin–orbit coupling. The plasma frequency is Drude's, unscreened. All electrons are taken to have one mean free path λ, which isn't calculated. Correlations that make electrons heavier are left out."], "caution": "The crystal's structure or ground state is in some doubt; see the notes after the results.", "values": {"plasma_frequency_eV": 1.84, "rms_fermi_velocity_1e5_m_per_s": 2.49, "resistivity_times_mean_free_path_1e-16_ohm_m2": 38.8, "lowest_plasma_frequency_eV": 1.5, "highest_plasma_frequency_eV": 2.26, "resistivity_times_mean_free_path_along_best_axis_1e-16_ohm_m2": 26.2, "resistivity_times_mean_free_path_along_worst_axis_1e-16_ohm_m2": 54.0}, "structure": {"cell": {"a": 10.016, "b": 15.869, "c": 7.815, "beta": 128.36}, "sites": [["Ba", "8f", 0.1721, 0.2249, 0.1754], ["Ba", "8f", 0.2547, 0.4767, 0.246], ["Ni", "4e", 0, 0.1009, 0.25], ["Au", "4e", 0, 0.6261, 0.25]], "relaxed_in": "r²SCAN", "starting_structure": "a calculated one from the Alexandria database"}, "ground_state": {"method": "r²SCAN", "program": "dft", "energy_above_hull_meV_per_atom": 88, "magnetic_order": "none"}, "notes_on_the_results": {"notes": ["The plasma frequency is 2.26 eV at 16° from [101], 1.65 at 2° from [10−1] and 1.50 along b, with a root mean square of 1.84. On their own k-mesh, these sums have 0.85 states per eV and atom at the Fermi level.", "The resistivity times λ is 26.2 × 10⁻¹⁶ Ω m² at 17° from [101], 48.3 along [10−1] and 54.0 along b, with a harmonic mean of 38.8.", "The remaining notes are on the crystal's structure and ground state.", "The crystal's relaxation moved far from the starting structure."]}, "run_times": {"this_property": ["r²SCAN single point with band energies, 11 runs (12 atoms, 90 k-points): from 23 s (bands at 54 k-points) to 80 s (bands at 815 k-points) on 16 vCPUs, summing to 9.0 min.", "BoltzTraP2, band interpolation and Boltzmann transport, 5 runs (12 atoms, 9 bands): from 2 s (54 irreducible k-points) to 24 s (2,444 irreducible k-points) on 4 vCPUs (Intel Xeon), summing to 35 s.", "Together these used 2.4 vCPU-hours."]}}